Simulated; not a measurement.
{"formula": "MgSn2", "space_group": "R-3m", "property": "electric field gradients and quadrupole couplings", "method": {"name": "r²SCAN", "program": "dft", "known_error": "In our tests on 74 crystals, 83 quadrupole couplings of various elements lay typically 10% from the measured ones, and within 25% four times in five, though small ones can be far off."}, "notes": ["The gradients are for atoms at rest. Vzz is the tensor's principal value of largest size. A coupling is the size of eQVzz/h, for the isotope's tabulated quadrupole moment Q (Stone, IAEA, INDC(NDS)-0833, 2021).", "Spin–orbit coupling is left out, which can move the gradients at and beside Sn. In our tests it moved some heavy elements' by next to nothing, and Bi's in Bi₂Se₃ by over half.", "The remaining notes are on the crystal's structure and ground state.", "r²SCAN puts grey tin, the reference for Sn, about 0.1 eV per atom too far below white tin, the metal (against the real difference in Mehl et al., arXiv:2010.07168). So a metal's formation energy can be about 0.1 eV too high for each Sn atom, as our fit to measured intermetallics also finds, with a wide scatter. That changes its energy above the hull only where elemental Sn is a competing phase."], "caution": "Some of these results are doubtful; see the notes after them.", "structure": {"cell": {"a": 4.524, "c": 14.033}, "sites": [["Mg", "3a", 0, 0, 0], ["Sn", "6c", 0, 0, 0.2197]], "relaxed_in": "r²SCAN", "starting_structure": "a guess, made by putting other elements into a known structure and scaling its cell"}, "values": {"sites": {"Mg": {"Vzz_1e21_V_per_m2": -0.67, "asymmetry": 0.0, "Vzz_axis": "along c (towards a neighbouring Sn)", "isotope": "25Mg", "quadrupole_coupling_size_MHz": 3.21, "highest_NQR_line_MHz": 0.964}, "Sn": {"Vzz_1e21_V_per_m2": -2.42, "asymmetry": 0.0}}}, "ground_state": {"method": "r²SCAN", "program": "dft", "energy_above_hull_meV_per_atom": 94, "magnetic_order": "none"}, "notes_on_the_results": {"notes": ["At Sn, a coarser mesh of k-points may change the gradient by up to a quarter, or by 0.04 × 10²¹ V/m² where it is small.", "The remaining notes are on the crystal's structure and ground state.", "The crystal's relaxation moved far from the starting structure."]}, "run_times": {"this_property": ["r²SCAN single point with electric field gradients (3 atoms, 12,800 k-points): 7 s on 16 vCPUs (AMD EPYC).", "r²SCAN single point with electric field gradients (3 atoms, 5,488 k-points): 15 s on 4 vCPUs (AMD EPYC).", "Together these used 2.9 vCPU-minutes."]}}